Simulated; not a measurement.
{"formula": "ScIrSi", "space_group": "P-62m", "property": "electric field gradients and quadrupole couplings", "method": {"name": "r²SCAN", "program": "dft", "known_error": "These runs use's own PAW data, which differ from the ground state's."}, "notes": ["The gradients are for atoms at rest. Vzz is the tensor's principal value of largest size. A coupling is the size of eQVzz/h, for the isotope's tabulated quadrupole moment Q (Stone, IAEA, INDC(NDS)-0833, 2021). A site's number counts its element's sites in the structure's order.", "Spin–orbit coupling is left out, which can move the gradients at and beside Ir. In our tests it moved some heavy elements' by next to nothing, and Bi's in Bi₂Se₃ by over half."], "caution": "Some of these results are doubtful; see the notes after them.", "values": {"sites": {"Sc": {"Vzz_1e21_V_per_m2": -1.0, "asymmetry": 0.3, "isotope": "45Sc", "quadrupole_coupling_size_MHz": 5.3, "highest_NQR_line_MHz": 1.12}, "Ir": {"Vzz_1e21_V_per_m2": 15.0, "asymmetry": 0.04, "Vzz_axis": "along c", "isotope": "191Ir", "quadrupole_coupling_size_MHz": 297, "highest_NQR_line_MHz": 148}, "Si1": {"Vzz_1e21_V_per_m2": -1.53, "asymmetry": 0.0}, "Si2": {"Vzz_1e21_V_per_m2": -1.1, "asymmetry": 0.0}}}, "structure": {"cell": {"a": 6.538, "c": 3.805}, "sites": [["Sc", "3f", 0.4191, 0, 0], ["Ir", "3g", 0.753, 0, 0.5], ["Si", "1a", 0, 0, 0], ["Si", "2d", "1/3", "2/3", 0.5]], "relaxed_in": "r²SCAN", "starting_structure": "a calculated one from the Open Quantum Materials Database"}, "ground_state": {"method": "r²SCAN", "program": "dft", "energy_above_hull_meV_per_atom": 50, "magnetic_order": "none"}, "notes_on_the_results": {"notes": ["By Löwdin's projections in the DFT code, Ir's d orbitals hold 8.07 electrons, and dxy + dx²−y² − (dxz + dyz)/2 − dz² is −0.17, with z along the axis of Vzz. These counts move charge from anions to cations, so they compare only between sites with like neighbours, and to about 0.03 electron. A positive imbalance makes Vzz more positive, but uneven p orbitals, which aren't counted, often outweigh it.", "The gradient at Ir is less sure than the known error says.", "At Sc, Si1 and Si2, a coarser mesh of k-points may change the gradient by up to a quarter, or by 0.04 × 10²¹ V/m² where it is small.", "The remaining notes are on the crystal's structure and ground state.", "The crystal lies 50 meV per atom above another structure of this formula, one from the Materials Project in space group Pnma."]}, "run_times": {"this_property": ["r²SCAN single point with electric field gradients (9 atoms, 3,718 k-points): 90 s on 4 vCPUs (Intel Xeon).", "r²SCAN single point with electric field gradients on a coarser k-mesh as a check (9 atoms, 1,700 k-points): 73 s on 4 vCPUs (Intel Xeon).", "r²SCAN single point (9 atoms, 832 k-points): 64 s on 4 vCPUs (Intel Xeon).", "Together these used 15 vCPU-minutes."]}}